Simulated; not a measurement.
{"formula": "TiO2", "space_group": "I4_1/amd", "property": "a dopant's or impurity's charge states, levels and formation energy", "of": {"defect": "interstitial Ta"}, "series": ["Guests between the atoms in TiO2 (I4_1/amd)", "Ta between the atoms in different crystals"], "results": {"r²SCAN": {"method": {"name": "r²SCAN supercell at one k-point, searched from several starting structures in PBEsol, with more supplied afterwards, corrected for its size, and set against HSE06's band edges, with the energies of the states that are stable or nearly so from a larger supercell of 144 atoms", "program": "VASP 6.6.1 for the supercells and the alignment of the band edges, and our DFT code for the host's permittivities, gap in HSE06 and competing phases, with our own scripts for the search, the relaxations and the size correction", "known_error": "As it's run here, against 10 measured levels of interstitials (all in Si or Ge), this method was 0.08 eV off on average, or 7% of the gap (18% at worst), where guessing mid-gap is 27% off. Any that it didn't find in the gap (2) count as at its edge. That passed our mark. As it's run here, against 33 measured levels of 4d and 5d metals on a site (21 in Si or Ge), this method was 0.18 eV off on average, or 14% of the gap (35% at worst), and mostly too high, where guessing mid-gap is 26% off. Any that it didn't find in the gap (5) count as at its edge. That passed our mark. The tests of the method as it's run here weren't blind: the calculation, and our rules for which values count, were refined after results on those cases had been seen, though nothing was fitted to them. Formation energies were checked only for 8 interstitial 3d metals in Si, and were 0.43 eV (16%) from measured ones on average, and mostly too low.", "formation_energies": "They are VASP's, all lowered by 0.46 eV, which is our DFT code's difference from it on single points at a charge of +5, each with its own elements. That is because VASP's PAW files here are lighter. The codes' difference can change with the guest's valence and bonds, so at another charge most of that shift may not apply."}, "values": {"host_band_gap_in_HSE06_eV": 3.63, "stable_charges": [5, 4, 3], "further_charges_may_be_stable": true, "transition_levels": [{"charges": "+5/+4", "above_valence_band_eV": 3.19, "below_conduction_band_eV": 0.45}, {"charges": "+4/+3", "above_valence_band_eV": null, "below_conduction_band_eV": null}], "formation_energy_with_fermi_level_at_valence_band_top_eV": {"+5": -16.35, "+4": -13.16, "+3": null}, "formation_energy_with_fermi_level_in_mid_gap_eV": -7.27, "growth_for_these_energies": {"favours_the_defect": "most", "chemical_potentials_from_elements_at_0_K_eV": {"Ta": -1.01}, "in_equilibrium_with": ["solid Ti₂TaO₆ (structure by analogy)", "solid Ti₅O₉"]}, "unpaired_electrons": {"+5": 0, "+4": 1}, "capture_of_a_carrier": {"charge_before": 4, "captures": "hole", "zero_phonon_line_eV": 3.18, "relaxation_energy_eV": 0.91, "mean_phonon_energy_meV": null, "huang_rhys_factor": null, "classical_barrier_to_nonradiative_capture_eV": null, "emission_peak_if_radiative_eV": 2.28, "emission_width_at_300_K_eV": null}}, "bader_charges": {"method": "Bader's partition of r²SCAN's density in our DFT code, on VASP's structures and spins, in units of e. They are usually much smaller than formal charges.", "by_the_cell's_charge": {"+5": {"guest": 3.06, "nearest_neighbours": [{"element": "O", "count": 6, "mean_charge": -1.22, "in_the_perfect_crystal": -1.19}]}, "+4": {"guest": 3.01, "nearest_neighbours": [{"element": "O", "count": 6, "mean_charge": -1.23, "in_the_perfect_crystal": -1.19}]}}}, "second_code": {"method": "Our DFT code repeated the stable states in r²SCAN as single points on VASP's structures and spins, with its own PAW files and its own energies of the elements. It then searched each for a lower electronic state, with the spin free and the atoms held. The structures, the band edges, any change in a larger supercell and any hydrogen-like estimate are taken from the first calculation, so those aren't checked.", "levels_above_valence_band": {"(+5/+4)": {"VASP_eV": 3.19, "dft_eV": 3.27, "difference_as_percent_of_the_gap": 2.4}}, "formation_energy_from_the_elements_in_mid_gap": {"dft_eV": -8.28, "difference_as_percent": -5.8}, "search_by_charge": {"+5": "It found no state more than 0.05 eV lower.", "+4": "It found no state more than 0.05 eV lower."}}}, "HSE06": {"method": {"name": "HSE06 supercell at one k-point, with the atoms relaxed from where r²SCAN left them after a search in PBEsol, and also from where the other hybrid did, and from the structures that were supplied afterwards, and corrected for its size, with r²SCAN's changes of energy in a larger supercell of 144 atoms", "program": "Our DFT code, after the semilocal runs in VASP 6.6.1, with our own scripts for the search, the relaxations and the size correction", "known_error": "As it's run here, against 9 measured levels of interstitials (all in Si or Ge), this method was 0.13 eV off on average, or 12% of the gap (28% at worst), where guessing mid-gap is 26% off. Any that it didn't find in the gap (2) count as at its edge. That missed our pass mark, since it lacked over a fifth of the levels. It gave no value for 1 more. As it's run here, against 33 measured levels of 4d and 5d metals on a site (21 in Si or Ge), this method was 0.12 eV off on average, or 10% of the gap (32% at worst), and mostly too high, where guessing mid-gap is 26% off. Any that it didn't find in the gap (6) count as at its edge. That passed our mark. The tests of the method as it's run here weren't blind: the calculation, and our rules for which values count, were refined after results on those cases had been seen, though nothing was fitted to them."}, "values": {"host_band_gap_eV": 3.67, "stable_charges": null, "transition_levels": [{"charges": "+5/+4", "above_valence_band_eV": 3.4, "below_conduction_band_eV": 0.28}, {"charges": "+4/+3", "above_valence_band_eV": null, "below_conduction_band_eV": null}, {"charges": "+3/+2", "above_valence_band_eV": null, "below_conduction_band_eV": null}, {"charges": "+2/+1", "above_valence_band_eV": null, "below_conduction_band_eV": null}, {"charges": "+1/0", "above_valence_band_eV": null, "below_conduction_band_eV": null}], "capture_of_a_carrier": {"charge_before": 4, "captures": "hole", "zero_phonon_line_eV": 3.4, "relaxation_energy_eV": 1.17, "mean_phonon_energy_meV": null, "huang_rhys_factor": null, "classical_barrier_to_nonradiative_capture_eV": null, "emission_peak_if_radiative_eV": 2.22, "emission_width_at_300_K_eV": null}}}, "DD-RSH-CAM": {"method": {"name": "DD-RSH-CAM supercell at one k-point, with the atoms relaxed from where r²SCAN left them after a search in PBEsol, and from the structures that were supplied afterwards, and corrected for its size, with r²SCAN's changes of energy in a larger supercell of 144 atoms", "program": "Our DFT code, after the semilocal runs in VASP 6.6.1, with our own scripts for the search, the relaxations and the size correction", "known_error": "As it's run here, against 9 measured levels of interstitials (all in Si or Ge), this method was 0.23 eV off on average, or 20% of the gap (54% at worst), and mostly too high, where guessing mid-gap is 26% off. Any that it didn't find in the gap (2) count as at its edge. That missed our pass mark, since it lacked over a fifth of the levels. It gave no value for 1 more. As it's run here, against 31 measured levels of 4d and 5d metals on a site (21 in Si or Ge), this method was 0.17 eV off on average, or 13% of the gap (32% at worst), and mostly too high, where guessing mid-gap is 25% off. Any that it didn't find in the gap (6) count as at its edge. That passed our mark. It gave no value for 2 more. The tests of the method as it's run here weren't blind: the calculation, and our rules for which values count, were refined after results on those cases had been seen, though nothing was fitted to them."}, "values": {"host_band_gap_eV": 4.66, "stable_charges": null, "transition_levels": [{"charges": "+5/+4", "above_valence_band_eV": 3.9, "below_conduction_band_eV": 0.76}, {"charges": "+4/+3", "above_valence_band_eV": 4.17, "below_conduction_band_eV": 0.49}, {"charges": "+3/+2", "above_valence_band_eV": null, "below_conduction_band_eV": null}, {"charges": "+2/+1", "above_valence_band_eV": null, "below_conduction_band_eV": null}, {"charges": "+1/0", "above_valence_band_eV": null, "below_conduction_band_eV": null}], "capture_of_a_carrier": {"charge_before": 4, "captures": "hole", "zero_phonon_line_eV": 3.9, "relaxation_energy_eV": 1.42, "mean_phonon_energy_meV": null, "huang_rhys_factor": null, "classical_barrier_to_nonradiative_capture_eV": null, "emission_peak_if_radiative_eV": 2.48, "emission_width_at_300_K_eV": null}}}}, "formation_energy_from_the_elements_in_mid_gap": {"about": "The guest comes from its element at 0 K, and any atom that it replaces returns to its own, so no compound limits their chemical potentials. The Fermi level is in the middle of HSE06's gap, and each method has its own lowest charge there. The elements have r²SCAN's structures and magnetic orders in each method, but for weak moments and moves worth under 0.05 eV, and any change that r²SCAN found in a larger supercell is added in each. Unless it's noted otherwise, the r²SCAN and rev-vdW-DF2 values are VASP's, shifted by our DFT code's difference from it on single points in r²SCAN. The HSE06 value comes from the same code and supercells as its levels, with no dispersion forces. The rev-vdW-DF2 value comes from single points in VASP on r²SCAN's structures and spins, at each charge within 0.5 eV of the lowest in r²SCAN. HSE06's and rev-vdW-DF2's formation energies haven't been checked against measurements. HSE06's value rests on elemental Ta, and a hybrid is poorly suited to a metal with partly filled d bands. The shift of VASP's values is 0.46 eV downwards.", "r²SCAN": {"program": "VASP, shifted towards our DFT code", "charge": 5, "energy_eV": -8.28}, "HSE06": {"program": "our DFT code", "charge": 5, "energy_eV": -8.88, "by_charge_with_fermi_level_at_valence_band_top_eV": {"+5": -18.06, "+4": -14.66}}, "rev-vdW-DF2": {"program": "VASP, shifted towards our DFT code", "charge": 5, "energy_eV": -7.64}, "agreement": {"on_the_sign": "they agree", "spread_eV": 1.24, "spread_as_percent_of_the_mean_size": 15}}, "explaining_quantities": {"about": "These are for the first supercell, and the charges that came out stable, except those whose energy is only an estimate. Each functional relaxes from the last one's structure, and stops once it's predicted to gain under 8 meV more (16 in r²SCAN, after its first step), so distances may be a few hundredths of an Å off its own minimum, or still the last one's. One k-point can split bonds that should be equal, by as much as 6% for a soft centre in a narrow gap, and so a splitting of that size doesn't show a real distortion. A guest's move off its site may be false too. Orbitals are Kohn–Sham ones at the supercell's one k-point, which misses the band edges, and count from that functional's own valence-band top with no correction for the cell's charge, so they aren't transition levels. The nearest atoms needn't all be bonded.", "host_band_edges_on_r²SCAN's_structure_with_the_mean_potentials_aligned": {"r²SCAN": {"valence_band_top_eV": 0.0, "conduction_band_bottom_eV": 2.51}, "HSE06": {"valence_band_top_eV": -0.63, "conduction_band_bottom_eV": 3.0}}, "host_static_permittivity_in_r²SCAN_principal_values": [27.2, 58.1, 58.1], "r²SCAN": {"moments_and_shares": "within VASP's atomic spheres", "by_charge": {"+5": {"nearest_atoms_Å": {"O": [1.87, 1.87, 1.98, 1.99, 2.07, 2.09]}, "largest_move_of_a_host_atom_Å": 2.77, "the_cell's_moment_μB": 0, "highest_filled_orbital": {"eV": -0.05, "percent_on_the_guest": 0}, "lowest_empty_orbital": {"eV": 2.99, "percent_on_the_guest": 0}}, "+4": {"nearest_atoms_Å": {"O": [1.9, 1.95, 1.95, 1.97, 2.02, 2.11]}, "largest_move_of_a_host_atom_Å": 2.73, "the_cell's_moment_μB": 1, "moment_on_the_guest_μB": 0.07, "highest_filled_orbital": {"eV": 2.58, "percent_on_the_guest": 7}, "lowest_empty_orbital": {"eV": 2.94, "percent_on_the_guest": 1}}}}, "HSE06": {"moments_and_shares": "Hirshfeld's and Voronoi's, in our DFT code", "by_charge": {"+5": {"is_settled": false, "nearest_atoms_Å": {"O": [1.86, 1.87, 1.97, 1.98, 2.06, 2.09]}, "largest_move_of_a_host_atom_Å": 2.76, "the_cell's_moment_μB": 0, "highest_filled_orbital": {"eV": -0.05, "percent_on_the_guest": 0}, "lowest_empty_orbital": {"eV": 4.21, "percent_on_the_guest": 0}}, "+4": {"is_settled": false, "nearest_atoms_Å": {"O": [1.89, 1.95, 1.95, 1.96, 2.01, 2.1]}, "largest_move_of_a_host_atom_Å": 2.72, "the_cell's_moment_μB": 1, "moment_on_the_guest_μB": 0.07, "highest_filled_orbital": {"eV": 2.74, "percent_on_the_guest": 5}, "lowest_empty_orbital": {"eV": 4.15, "percent_on_the_guest": 1}}}}, "DD-RSH-CAM": {"moments_and_shares": "Hirshfeld's and Voronoi's, in our DFT code", "by_charge": {"+5": {"is_settled": false, "nearest_atoms_Å": {"O": [1.86, 1.87, 1.96, 1.98, 2.07, 2.1]}, "largest_move_of_a_host_atom_Å": 2.76, "the_cell's_moment_μB": 0, "highest_filled_orbital": {"eV": -0.05, "percent_on_the_guest": 0}, "lowest_empty_orbital": {"eV": 5.2, "percent_on_the_guest": 0}}, "+4": {"is_settled": false, "nearest_atoms_Å": {"O": [1.9, 1.95, 1.95, 1.97, 2.0, 2.08]}, "largest_move_of_a_host_atom_Å": 2.73, "the_cell's_moment_μB": 1, "moment_on_the_guest_μB": 0.06, "highest_filled_orbital": {"eV": 2.55, "percent_on_the_guest": 4}, "lowest_empty_orbital": {"eV": 5.12, "percent_on_the_guest": 1}}, "+3": {"is_settled": false, "nearest_atoms_Å": {"O": [1.9, 1.95, 1.96, 1.96, 1.97, 2.08]}, "largest_move_of_a_host_atom_Å": 2.7, "the_cell's_moment_μB": 0, "moment_on_the_guest_μB": -0.05, "highest_filled_orbital": {"eV": 2.79, "percent_on_the_guest": 1}, "lowest_empty_orbital": {"eV": 5.13, "percent_on_the_guest": 1}}}}}, "structure": {"host": {"relaxed_in": "r²SCAN", "relaxed_by": "our DFT code", "origin_choice": 2, "cell": {"a": 3.778, "c": 9.58}, "sites": [["Ti", "4a", 0, 0.75, 0.125], ["O", "8e", 0, 0.25, 0.0823]], "starting_structure": "a measured one from the Crystallography Open Database"}, "defect_in_r²SCAN": {"supercell_vectors_Å": [[0.0, 0.0, 9.58], [-7.555, 7.555, 0.0], [-9.444, -1.889, 4.79]], "the_16_nearest_atoms_from_the_guest_by_charge_Å": {"+5": [["O", -0.13, -1.82, 0.41], ["O", 1.81, 0.23, -0.41], ["O", -0.08, 0.17, 1.97], ["O", -0.14, 0.07, -1.99], ["O", -2.03, 0.16, -0.34], ["O", -0.34, 2.05, 0.3], ["Ti", -2.09, 2.09, -0.44], ["Ti", -0.12, -1.82, 2.45], ["Ti", 1.81, 0.14, -2.47], ["Ti", -0.07, 2.06, 2.43], ["Ti", -2.05, 0.02, -2.47], ["O", -2.06, 2.06, -2.27], ["O", 1.75, -1.72, 2.8], ["Ti", 3.72, 0.24, 0.01], ["O", 1.74, -1.73, -2.82], ["Ti", -0.19, -3.73, -0.01]], "+4": [["O", 1.85, 0.05, 0.4], ["O", -0.19, 0.01, 1.94], ["O", -0.03, -1.89, -0.49], ["O", -0.09, 1.9, -0.5], ["O", -2.02, 0.01, 0.0], ["O", -0.09, 0.0, -2.11], ["Ti", -2.06, 0.02, -1.97], ["Ti", 1.77, -0.02, 2.45], ["Ti", 0.04, -2.03, -2.49], ["Ti", 0.03, 2.04, -2.49], ["Ti", -2.06, 0.01, 2.55], ["Ti", 3.73, 0.01, -0.08], ["O", 1.73, -1.89, 2.76], ["O", 1.75, 1.88, 2.78], ["O", -2.01, -1.69, -2.74], ["Ti", -0.15, 3.8, -0.03]]}}}, "notes": {"on all the methods": ["Charges from +5 to +1 were calculated, in a supercell of 72 atoms whose images lie 9.6 Å apart. There, at one mean-value k-point, away from Γ, VASP relaxed 56 defect structures with PBEsol, and then, with r²SCAN, the best at each charge that the defect held. A relaxation stops, often at its first step in the second functional, once it is predicted to gain under 4 meV more in the first or 8 meV in the second (16 after its first step), and that gain is counted. One that runs out of steps may have up to 50 meV left. The size correction (after Kumagai and Oba) uses a static permittivity of 27 to 58 by axis. Of the structures in PBEsol, 36 began from random places, at charges of +5, +4 and +3, and four of these came to no usable end. Where PBEsol left other forms near the best there, the lowest few were relaxed in r²SCAN too. Last, four in PBEsol began from the best structure of a nearby charge. That stage found no clearly lower state that is counted. Since the first supercell's size can decide between close structures, one more of them, at a charge of +5, was relaxed in r²SCAN in a larger one too. No clearly lower state came of that. After all that, three more structures were supplied, since other runs of ours suggested a lower state or a further stable charge. At +4 and +3 there were two that we had reached by relaxations, at this charge or others, from a starting structure with the guest in a host atom's place and that atom beside it. At +5 there was one that we had reached by relaxations, at this charge or others, from a structure that our searches by DFT had found for another guest in this crystal. Each was relaxed in r²SCAN in the first supercell and, if it was sound there, in the larger one, which decides. That lowered r²SCAN's own state by 1.19 eV at +5, 1.29 eV at +4 and 0.71 eV at +3. Each form that we had reached so was also tried in PBEsol at any nearby charge where it seemed promising, and only the best were supplied.", "But for what was supplied, only its likeliest places and some random ones were calculated, so a lower one may have been missed.", "A guest that takes a host atom's site, and leaves that atom between the others, can count as this defect too, but the search often misses such forms. The values aren't compared with those of the two as separate defects, which may cost less.", "Only the nearest neighbours are listed, so longer bonds may be left out.", "Every value leaves out spin–orbit coupling, which in r²SCAN hardly changes the host's gap. It is strong in the 5d shell of Ta, so any level or spin that involves that shell is less sure.", "The host was relaxed with its symmetry kept. On a coarser k-mesh that both codes took, VASP's gap with the supercell's PAW files differs from our DFT code's in HSE06 by −0.082 eV (−2.3%), and in DD-RSH-CAM by −0.095 eV (−2.1%). The conduction-band bottom is set by our DFT code's gap, so depths below it from VASP's cells would change by as much against VASP's own.", "DD-RSH-CAM's share of exact exchange comes from the electronic permittivity in r²SCAN, and wasn't made self-consistent. Fitted to the screening in the random-phase approximation on r²SCAN's bands, its inverse range is 1.39 Å⁻¹.", "The search can still miss a lower structure. In 91 settled defects of a random sample, twelve further random starting structures at each charge that they held lowered the least energy at some Fermi level by over 0.1 eV in 11, in r²SCAN's first supercell. The median of those falls was 0.4 eV (17% of the gap), and the largest 1.9 eV. Counting unstable charges too, 27 of 424 states fell by over 0.1 eV. This record's values include no such further random structures.", "To scale any error here, 0.1 eV is 2.8% of this crystal's gap in HSE06. The tests and other runs of ours that the methods' notes cite mostly used earlier builds of the programs."], "on r²SCAN": ["Aligned by the mean electrostatic potential, HSE06's valence-band top lies 0.63 eV below r²SCAN's, and its conduction-band bottom 0.49 eV above r²SCAN's, whose gap is 2.51 eV with the supercell's settings. Unless it is said below, a deep level stays put while those edges move, so its depth changes by that edge's shift.", "With r²SCAN, VASP also relaxed the states that are stable or nearly so in a larger supercell, of 144 atoms whose images lie 12.2 Å apart, and corrected them likewise. That changed their energies by +0.18 eV at +5, +0.01 eV at +4 and −0.04 eV at +3. The results include those changes, while the structures and the relaxation that follows a capture are the first cell's. Any other charge takes the change of the nearest one that was repeated. Counting from the valence-band top, the first cell alone gave (+5/+4) at 3.35 eV; (+4/+3) not settled; (+3/+2) not settled; (+2/+1) not settled; (+1/0) not settled. A still larger cell might move (+5/+4) and the formation energy by up to as much again, either way.", "The level (+4/+3) isn't given: a further electron may well be held like the one before it, but this method can't show how deeply. It isn't known whether the defect can turn negative.", "At a charge of +4, with one unpaired electron and 74% of the atoms' spin on two Ti, it has 6 O at 1.90 to 2.11 Å, and one Ti atom has moved 2.7 Å away from it. At a charge of +5, it has 6 O at 1.87 to 2.09 Å, and one Ti atom has moved 2.8 Å away from it.", "At a charge of +3 it or the atoms near it can rearrange, but the best such structure that was found misses being stable by 0.12 eV where it comes nearest: it has 6 O at 1.89 to 2.13 Å, and one Ti atom has moved 2.5 Å away from it.", "From its element at 0 K, whatever else that would form, it costs 1.01 eV less.", "At a charge of +4 the defect can capture a hole from the valence-band top, which frees 3.18 eV. The atoms then rearrange, by 17.8 amu^½ Å in mass-weighted distance, and give 0.91 eV to phonons, so the emission peaks at 2.28 eV. Of that relaxation, 0.43 eV is the correction for the cell's size, mostly for the ions' polarisation beyond it. The motion and its forces are only those within the cell. An atom moves by 1.5 Å or more, even to the nearest copy of the final structure. Any error in HSE06's gap passes into these energies. So this capture's relaxation may include a step from one well to another, which one pair of parabolas doesn't describe, and no phonon energy, Huang–Rhys factor, barrier or width is given. This isn't the light of a transition within Ta's own d or f shells, which wasn't calculated. The hole is taken from its band's edge, though by this method it first traps itself in this crystal, by 0.35 eV, which would lower the zero-phonon line by as much. In our tests of an earlier version of this method in GaN, emission peaks were 0.15 to 0.9 eV too low, or 4 to 26% of its gap.", "Where Ta has a partly filled d or f shell, its levels are less sure, since r²SCAN misplaces such a shell. At a charge of +5 the correction for the cell's size is 1.6 eV. It takes the charge as a point, and hasn't been tested here at so high a charge, so what rests on that state is less sure than usual.", "These further numbers aren't settled. By r²SCAN's own states, at +5, +4, +3 and +1, (+4/+3) lies 0.05 eV inside the conduction band.", "Whether a charge more negative than +3 is stable isn't known, since that turns on an energy that this method can't give.", "These numbers aren't settled, and are only for information. With the Fermi level at the valence-band top, the formation energy came out at −9.60 eV or less at a charge of +3, −6.00 eV or less at +2, −2.39 eV or less at +1 and 1.24 eV or less at 0. A bound isn't a run's energy, but that of the next charge with a weakly bound carrier added.", "O₂ is taken as no richer than at 1000 K and 1 bar, and all else is at 0 K. With the Fermi level less than 3.29 eV above the valence-band top its energy is below zero, so it would form until it had pushed the Fermi level back.", "The size correction reaches 1.6 eV in the first supercell, so the energy at a charge of +5 is less sure. In such a compound of Ti, HSE06's gap may be too wide as well as too narrow, and the levels' depths err with it. The edges' error also passes into the formation energies of charged states, and of those with a shallow or localised carrier.", "The chemical potentials rest on energies at 0 K in r²SCAN, by our DFT code, of the elements, the host and any competing phases, each relaxed within its symmetry and searched for lower magnetic states in small cells. Those phases were picked from lists of known and predicted crystals by earlier calculations and learned potentials' estimates, so one may have been missed. Unmeasured cells that seem to be only the host with a little of the guest weren't counted.", "The potentials depend on a compound of which our lists have no measured structure. If it isn't really so stable, the defect would usually cost less.", "At a charge of +5 and +4 it has in effect taken one Ti's site in the first supercell, so the atom without a site is the host's."], "on HSE06": ["Our DFT code then relaxed the perfect cell and nine of the defect's structures in HSE06, on the same lattice. The perfect cell's atoms moved by up to 0.01 Å, which gained 0.06 eV, and the defect's structures were given the same moves beforehand. The valence-band top and the gap of 3.67 eV are HSE06's by our DFT code for the crystal's own cell, whose atoms were relaxed likewise, but on a k-mesh and with its symmetry kept. That widened the gap by 0.04 eV.", "At each structure's end our DFT code searched for a lower electronic state, with the net spin free. The atoms were held in that search, so it can miss a state that is lower only once they have moved. At a charge of +1 the state that counts is that search's, with opposed moments and no net spin, and lies 0.07 eV below the state with no net spin from which the search began, which is part of its gain on relaxing.", "At a charge of +4 the defect was also relaxed from the structure and spin that it has in DD-RSH-CAM, which gave a lower state than it had until then. Last, this hybrid relaxed the defect straight from each supplied structure. At +5, +4 and +3 that gave the state that counts, whose gain on relaxing is from there.", "With r²SCAN, VASP also relaxed the states that are stable or nearly so in a larger supercell, of 144 atoms whose images lie 12.2 Å apart, and corrected them likewise. That changed their energies by +0.18 eV at +5, +0.01 eV at +4 and −0.04 eV at +3. HSE06 wasn't run in that cell, and its energies at those charges are given the same changes. A still larger cell might move a level by up to as much again, either way. Any other charge takes the change of the nearest one that was repeated.", "As the Fermi level rises through the gap, the defect's charge seems to go from +5 to +4, then +3, then +2, then +1, then 0. (+5/+4) lies 3.40 eV above the valence-band top and 0.28 eV below the conduction-band bottom. (+4/+3) isn't settled: at a charge of +3, a further electron may well be held like the one before it, but this method can't show by how much. (+3/+2) isn't settled: at a charge of +3, a further electron may well be held like the one before it, but this method can't show by how much. (+2/+1) isn't settled: at a charge of +2, a further electron may well be held like the one before it, but this method can't show by how much. (+1/0) isn't settled: at a charge of +1, a further electron may well be held like the one before it, but this method can't show by how much. It isn't known whether the defect can turn negative.", "Counting from the valence-band top, the study from r²SCAN's energies, in HSE06's gap of 3.63 eV on r²SCAN's structure, has (+5/+4) at 3.18 eV; (+4/+3) not settled; (+3/+2) not settled; (+2/+1) not settled; (+1/0) not settled. Not all of that study's levels are settled.", "At a charge of +4, with one unpaired electron and 54% of the atoms' spin on one Ti, it has 6 O at 1.89 to 2.10 Å, and one Ti atom has moved 2.7 Å away from it. At a charge of +5, it has 6 O at 1.86 to 2.09 Å, and one Ti atom has moved 2.8 Å away from it.", "At a charge of +3 it can rearrange, but the best such structure that was found misses being stable by 0.52 eV where it comes nearest: it has 6 O at 1.90 to 2.11 Å, and one Ti atom has moved 2.5 Å away from it.", "The defect's own relaxation in HSE06 gained 0.07 eV at +5, 0.04 eV at +4, 0.05 eV at +3 and 0.18 eV at +1.", "At a charge of +4 the defect can capture a hole from the valence-band top, which frees 3.40 eV. The atoms then rearrange, by 17.8 amu^½ Å in mass-weighted distance, and give 1.17 eV to phonons, so the emission peaks at 2.22 eV. Of that relaxation, 0.45 eV is the correction for the cell's size, mostly for the ions' polarisation beyond it. The motion and its forces are only those within the cell. An atom moves by 1.5 Å or more, even to the nearest copy of the final structure. Any error in HSE06's gap passes into these energies. So this capture's relaxation may include a step from one well to another, which one pair of parabolas doesn't describe, and no phonon energy, Huang–Rhys factor, barrier or width is given. This isn't the light of a transition within Ta's own d or f shells, which wasn't calculated. This hybrid's light, as it's calculated here, wasn't checked against measurement.", "Where Ta has a partly filled d or f shell, its levels are less sure, since its starting structures and spins come mostly from semilocal functionals, and a hybrid too can misplace such a shell. At a charge of +5 the correction for the cell's size is 0.7 eV. It takes the charge as a point, and hasn't been tested here at so high a charge, so what rests on that state is less sure than usual.", "These further numbers aren't settled. By HSE06's own states, at +5, +4, +3 and +1, (+4/+3) lies 0.45 eV inside the conduction band.", "In such a compound of Ti, HSE06's gap may be too wide as well as too narrow, and the levels' depths err with it.", "At a charge of +5 and +4 it has in effect taken one Ti's site in the first supercell, so the atom without a site is the host's."], "on DD-RSH-CAM": ["Our DFT code then relaxed the perfect cell and eight of the defect's structures in DD-RSH-CAM, on the same lattice. The perfect cell's atoms moved by up to 0.02 Å, which gained 0.19 eV, and the defect's structures were given the same moves beforehand. The valence-band top and the gap of 4.66 eV are DD-RSH-CAM's by our DFT code for the crystal's own cell, whose atoms were relaxed likewise, but on a k-mesh and with its symmetry kept. That widened the gap by 0.09 eV. DD-RSH-CAM's share of exact exchange falls from 100% at short range to 17% at long range, which is the inverse of the crystal's electronic permittivity, and is half way between at 0.3 Å. Where a band edge is made of d levels whose shell isn't full, DD-RSH-CAM's gap can be far too wide: by 1 to 3 eV in the monoxides from MnO to NiO (Liu et al., 2020, J. Phys.: Condens. Matter 32, 015502). In our tests it is 0.7 eV too wide in TiO₂, whose shell is empty, and in LiCoO₂, whose cobalt has no moment, it is 6.5 eV where HSE06 gives 4.2.", "At each structure's end our DFT code searched for a lower electronic state, with the net spin free. The atoms were held in that search, so it can miss a state that is lower only once they have moved. At a charge of +3 the state that counts is that search's, with opposed moments and no net spin, and lies 0.41 eV below the state with no net spin from which the search began, which is part of its gain on relaxing. At a charge of +1 the state that counts is that search's, with opposed moments and no net spin, and lies 0.36 eV below the state with no net spin from which the search began, which is part of its gain on relaxing.", "Last, this hybrid relaxed the defect straight from each supplied structure. At +5, +4 and +3 that gave the state that counts, whose gain on relaxing is from there.", "With r²SCAN, VASP also relaxed the states that are stable or nearly so in a larger supercell, of 144 atoms whose images lie 12.2 Å apart, and corrected them likewise. That changed their energies by +0.18 eV at +5, +0.01 eV at +4 and −0.04 eV at +3. DD-RSH-CAM wasn't run in that cell, and its energies at those charges are given the same changes. A still larger cell might move a level by up to as much again, either way. Any other charge takes the change of the nearest one that was repeated.", "As the Fermi level rises through the gap, the defect's charge seems to go from +5 to +4, then +3, then +2, then +1, then 0. (+5/+4) lies 3.90 eV above the valence-band top and 0.76 eV below the conduction-band bottom. (+4/+3) lies 4.17 eV above the valence-band top and 0.49 eV below the conduction-band bottom. (+3/+2) isn't settled: at a charge of +2, its electron might trap itself in so polar a crystal, and no distortion that would trap it was calculated. (+2/+1) isn't settled: at a charge of +2, its electron might trap itself in so polar a crystal, and no distortion that would trap it was calculated. (+1/0) isn't settled: at a charge of +1, a further electron may well be held like the one before it, but this method can't show by how much. It isn't known whether the defect can turn negative.", "Counting from the valence-band top, the study from r²SCAN's energies, in HSE06's gap of 3.6 eV, has (+5/+4) at 3.18 eV; (+4/+3) not settled; (+3/+2) not settled; (+2/+1) not settled; (+1/0) not settled. That puts (+5/+4) 0.45 eV below HSE06's conduction-band bottom. Not all of that study's levels are settled.", "At a charge of +3, it has 6 O at 1.90 to 2.08 Å, and one Ti atom has moved 2.7 Å away from it. At a charge of +4, with one unpaired electron and 71% of the atoms' spin on one Ti, it has 6 O at 1.90 to 2.08 Å, and one Ti atom has moved 2.7 Å away from it. At a charge of +5, it has 6 O at 1.86 to 2.10 Å, and one Ti atom has moved 2.8 Å away from it.", "The defect's own relaxation in DD-RSH-CAM gained 0.15 eV at +5, 0.11 eV at +4, 0.91 eV at +3 and 0.57 eV at +1.", "At a charge of +4 the defect can capture a hole from the valence-band top, which frees 3.90 eV. The atoms then rearrange, by 18.0 amu^½ Å in mass-weighted distance, and give 1.42 eV to phonons, so the emission peaks at 2.48 eV. Of that relaxation, 0.49 eV is the correction for the cell's size, mostly for the ions' polarisation beyond it. The motion and its forces are only those within the cell. An atom moves by 1.5 Å or more, even to the nearest copy of the final structure. Any error in DD-RSH-CAM's gap passes into these energies. So this capture's relaxation may include a step from one well to another, which one pair of parabolas doesn't describe, and no phonon energy, Huang–Rhys factor, barrier or width is given. This isn't the light of a transition within Ta's own d or f shells, which wasn't calculated. This hybrid's light, as it's calculated here, wasn't checked against measurement.", "Where Ta has a partly filled d or f shell, its levels are less sure, since its starting structures and spins come mostly from semilocal functionals, and a hybrid too can misplace such a shell. At a charge of +5 the correction for the cell's size is 0.7 eV. It takes the charge as a point, and hasn't been tested here at so high a charge, so what rests on that state is less sure than usual.", "At a charge of +5, +4 and +3 it has in effect taken one Ti's site in the first supercell, so the atom without a site is the host's."]}, "run_times": ["HSE06 single point, with a search for lower states, in our DFT code (72 atoms): 349 s on 8 vCPUs (AMD EPYC).", "HSE06 relaxation, with a search for lower states, in our DFT code, 7 runs (72 to 73 atoms): 170 to 2,236 s each on 8 vCPUs (AMD EPYC, Intel Xeon).", "HSE06 band edges of the host in our DFT code (6 atoms): 8 s on 16 vCPUs (AMD EPYC).", "HSE06 relaxation of the host's own cell in our DFT code (6 atoms): 70 s on 8 vCPUs (Intel Xeon).", "HSE06 band edges of the host in our DFT code (6 atoms): 18 s on 8 vCPUs (AMD EPYC).", "DD-RSH-CAM single point, with a search for lower states, in our DFT code (72 atoms): 396 s on 8 vCPUs (AMD EPYC).", "DD-RSH-CAM relaxation, with a search for lower states, in our DFT code, 7 runs (72 to 73 atoms): 197 to 5,662 s each on 8 vCPUs (AMD EPYC, Intel Xeon).", "DD-RSH-CAM band edges of the host in our DFT code (6 atoms): 13 s on 16 vCPUs (AMD EPYC).", "DD-RSH-CAM relaxation of the host's own cell in our DFT code (6 atoms): 35 s on 8 vCPUs (AMD EPYC).", "DD-RSH-CAM band edges of the host in our DFT code (6 atoms): 32 s on 8 vCPUs (AMD EPYC).", "HSE06 relaxation, with a search for lower states, in our DFT code, 4 runs (73 atoms): 17 to 39 s each on one H100.", "HSE06 single point, with a search for lower states, in our DFT code (73 atoms): 12 s on one H100.", "DD-RSH-CAM relaxation, with a search for lower states, in our DFT code, 5 runs (72 to 73 atoms): 19 to 68 s each on one H100.", "DD-RSH-CAM single point, with a search for lower states, in our DFT code (73 atoms): 13 s on one H100.", "HSE06 single point of a reference in our DFT code (1 atoms): 27 s on 8 vCPUs (AMD EPYC).", "r²SCAN single point, with a search for lower states, in our DFT code, 3 runs (72 to 73 atoms): 30 to 117 s each on 8 vCPUs (AMD EPYC, AMD EPYC 9755).", "r²SCAN single point of a reference in our DFT code (1 atoms): 4 s on 8 vCPUs (AMD EPYC)."]}